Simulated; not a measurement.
{"formula": "Zr2Sb", "space_group": "C2/m", "property": "Bader charges", "method": {"name": "r²SCAN, with Bader's analysis of the density", "program": "our DFT code", "known_error": "In our tests on over 100 crystals, our DFT code's and VASP's mean charges of an element differed by 0.01 e in the median, and by about 0.3 e at most, in perchlorates, where our DFT code's match a calculation with all the electrons."}, "notes": ["Sites are numbered by element in the order of the structure's list, and are given only where an element's atoms differ by 0.05 e or more.", "A Bader charge is not an oxidation state: in a salt it's usually smaller, and in an alloy it also counts how the atoms share the space.", "Our own script averages the atoms' charges, and gives any maximum of the density on a bond between two like atoms of a non-metal or metalloid to those atoms.", "Electrons between the atoms, as in an electride, count as an atom's unless the density has a maximum there.", "The values leave out spin–orbit coupling."], "caution": "The crystal's structure or ground state is in some doubt; see the notes after the results.", "values": {"mean_charges_e": {"Zr": 0.92, "Sb": -1.85}, "charges_of_unlike_sites_e": {"Zr1": 0.65, "Zr2": 1.2}, "mean_basin_volumes_Å3": {"Zr": 18.2, "Sb": 31.6}}, "structure": {"cell": {"a": 5.789, "b": 5.786, "c": 8.12, "beta": 90.73}, "sites": [["Zr", "4g", 0, 0.2496, 0], ["Zr", "4i", 0.2419, 0, 0.6337], ["Sb", "4i", 0.2549, 0, 0.2713]], "relaxed_in": "r²SCAN", "starting_structure": "a calculated one from the Alexandria database"}, "ground_state": {"method": "r²SCAN", "program": "our DFT code", "energy_above_hull_meV_per_atom": 13, "magnetic_order": "none"}, "notes_on_the_results": {"notes": ["The remaining notes are on the crystal's structure and ground state.", "The crystal lies 13 meV per atom above another structure of this formula, one from the Materials Project in space group I4/mmm."]}, "run_times": {"this_property": ["Our DFT code, r²SCAN single point with Bader charges (6 atoms, 648 k-points): 39 s on 4 vCPUs (Intel Xeon)."]}}